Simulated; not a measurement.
{"formula": "ScNbB4", "space_group": "Immm", "property": "dilute substitutional solute", "of": {"solute": "Cu"}, "method": {"name": "r²SCAN supercell, relaxed in a fixed cell and corrected for its strain", "program": "dft", "known_error": "In pure non-magnetic metals, plain r²SCAN missed 22 measured heats of solution by 0.13 eV on average and up to 0.5, 32 changes of volume by 0.6 Å³ and up to 3.8, with transition metals' the worst, and 18 bindings with a vacancy by 0.07 eV and up to 0.2, and all three heats at saturation were 0.3 to 0.7 eV too high; no compound was checked."}, "notes": ["One atom of Cu took the place of one of Sc or Nb or B in a supercell of 96 atoms that repeats every 10.7 Å, and the atoms were relaxed in the fixed cell. Each of three unlike sites was calculated."], "caution": "Some of these results are doubtful; see the notes after them.", "values": {"replaces": "Sc", "heat_of_solution_from_its_element_eV": 1.49, "chemical_potential_of_the_replaced_atom_for_that_heat_from_its_element_eV": -3.29, "heat_of_solution_at_saturation_eV": 1.49, "change_of_volume_Å3_per_solute_atom": -2.3}, "structure": {"cell": {"a": 3.1, "b": 5.367, "c": 6.822}, "sites": [["Sc", "2a", 0, 0, 0], ["Nb", "2c", 0.5, 0.5, 0], ["B", "8l", 0, 0.3347, 0.2512]], "relaxed_in": "r²SCAN", "starting_structure": "a calculated one, made by putting other elements into a structure from the Materials Project or the Crystallography Open Database and relaxing it with the learned potential PET-OMat"}, "ground_state": {"method": "r²SCAN", "program": "dft", "energy_above_hull_meV_per_atom": 16, "magnetic_order": "none"}, "notes_on_the_results": {"notes": ["Its heat of solution on Sc is 1.49 eV, counted from fcc Cu (space group Fm-3m). That is for the growth of the host that favours the solute most, with a chemical potential, counted from the element at 0 K, of −3.29 eV for Sc, in equilibrium with elemental B and solid Nb₅B₁₂ from our own calculations. The heat would be 1.66 eV on Nb and 1.67 eV on B, in the growth that favours each. So those differences needn't be site preferences. The Cu prefers the site of Sc to that of Nb by 0.56 eV where the host is grown poorest in Sc, the site of Nb to that of Sc by 0.26 eV where it is poorest in Nb, and the site of B to that of Nb by 2.27 eV where it is poorest in B. None of the compounds of Cu that were calculated would form first in that growth, so the heat at saturation is the same. The higher the heat at saturation, the less dissolves.", "With the Cu on Sc, relaxing moves the nearest atoms: 12 B by 0.01 Å inwards. The Cu ends 0.33 Å off the site, and as nearest neighbours has 12 B at 2.26 to 2.72 Å. By the cell's stress and the host's bulk modulus, each atom of Cu would shrink the crystal by 2.3 Å³, or 24% of a mean atom's volume. The Cu has next to no moment.", "On Nb the Cu would change the volume by −0.4 Å³, and has 12 B at 2.48 Å. On B it would change the volume by +9.0 Å³, and has 3 B at 1.94 Å.", "No site between the atoms was calculated. Each cell was relaxed again after the Cu had been pushed 0.3 Å off its place, so that no symmetry could hold it. That lowered the cell's energy by 0.02 eV for the lone Cu on Sc, and the results above are for that form. A lower form may still have been missed. Zero-point motion and the entropy of vibrations are left out.", "The remaining notes are on the crystal's structure and ground state.", "The crystal lies 16 meV per atom above another structure of this formula, one from our own calculations in space group P6/mmm."]}, "run_times": {"this_property": ["Choice of a supercell: 2 s on 16 vCPUs (AMD EPYC).", "r²SCAN single point, 11 runs: from 21 s (6 atoms, 3,072 k-points) to 9.2 min (96 atoms, 192 k-points) on 16 vCPUs, summing to 27 min.", "r²SCAN relaxation in a fixed cell, 10 runs (96 atoms, 3×3×3 k-mesh): from 32 s (4 steps) to 5.2 min (5 steps) on 16 vCPUs, summing to 16 min.", "Together these used 11 vCPU-hours.", "Its runs, timed or not, include those on the perfect crystal, but not any shared ones behind its elements' energies and its competing phases."]}}